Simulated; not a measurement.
{"formula": "V3MnPd12", "space_group": "P4/mmm", "property": "electric field gradients and quadrupole couplings", "method": {"name": "r²SCAN", "program": "our DFT code", "known_error": "In our tests on 74 crystals, none a known magnet or with a U, 83 quadrupole couplings lay typically 10% from the measured ones, but small ones can be far off, and in four salts with nearly degenerate d orbitals Fe's Mössbauer splittings were mostly 1.6 to 3 times too large."}, "notes": ["The gradients are for atoms at rest. Vzz is the tensor's principal value of largest size. A coupling is the size of eQVzz/h, for the isotope's tabulated quadrupole moment Q (Stone, IAEA, INDC(NDS)-0833, 2021). A site's number counts its element's sites in the structure's order.", "The remaining notes are on the crystal's structure and ground state.", "r²SCAN can give a metal moments that are too large, or that the real one lacks, and can choose the wrong order."], "caution": "Some of these results are doubtful; see the notes after them.", "structure": {"cell": {"a": 3.865, "c": 15.696}, "sites": [["V", "1a", 0, 0, 0], ["V", "2g", 0, 0, 0.2534], ["Mn", "1b", 0, 0, 0.5], ["Pd", "1c", 0.5, 0.5, 0], ["Pd", "1d", 0.5, 0.5, 0.5], ["Pd", "2h", 0.5, 0.5, 0.2476], ["Pd", "4i", 0, 0.5, 0.1238], ["Pd", "4i", 0, 0.5, 0.3708]], "relaxed_in": "r²SCAN", "starting_structure": "a calculated one from the Alexandria database"}, "values": {"sites": {"V1": {"Vzz_1e21_V_per_m2": -2.36, "asymmetry": 0.0, "Vzz_axis": "along c", "isotope": "51V", "quadrupole_coupling_size_MHz": 2.97, "highest_NQR_line_MHz": 0.637}, "V2": {"Vzz_1e21_V_per_m2": -2.08, "asymmetry": 0.0, "Vzz_axis": "along c", "isotope": "51V", "quadrupole_coupling_size_MHz": 2.61, "highest_NQR_line_MHz": 0.56}, "Mn": {"Vzz_1e21_V_per_m2": 0.69, "asymmetry": 0.0, "isotope": "55Mn", "quadrupole_coupling_size_MHz": 5.5, "highest_NQR_line_MHz": 1.65}, "Pd1": {"Vzz_1e21_V_per_m2": -7.0, "asymmetry": 0.0, "isotope": "105Pd", "quadrupole_coupling_size_MHz": 112, "highest_NQR_line_MHz": 33.5}, "Pd2": {"Vzz_1e21_V_per_m2": -4.48, "asymmetry": 0.08, "isotope": "105Pd", "quadrupole_coupling_size_MHz": 71.5, "highest_NQR_line_MHz": 21.4}, "Pd3": {"Vzz_1e21_V_per_m2": -7.42, "asymmetry": 0.04, "isotope": "105Pd", "quadrupole_coupling_size_MHz": 118, "highest_NQR_line_MHz": 35.5}, "Pd4": {"Vzz_1e21_V_per_m2": -5.68, "asymmetry": 0.18, "isotope": "105Pd", "quadrupole_coupling_size_MHz": 90.6, "highest_NQR_line_MHz": 27.0}, "Pd5": {"Vzz_1e21_V_per_m2": -5.41, "asymmetry": 0.36, "isotope": "105Pd", "quadrupole_coupling_size_MHz": 86.3, "highest_NQR_line_MHz": 25.3}}}, "ground_state": {"method": "r²SCAN", "program": "our DFT code", "energy_above_hull_meV_per_atom": 8, "magnetic_order": "ferrimagnetic"}, "notes_on_the_results": {"notes": ["At V2, a coarser mesh of k-points changes the gradient by 14%.", "By Löwdin's projections, V1's d orbitals hold 3.65 electrons, and dxy + dx²−y² − (dxz + dyz)/2 − dz² is −0.15, with z along the axis of Vzz; V2's d orbitals hold 3.67 electrons, and dxy + dx²−y² − (dxz + dyz)/2 − dz² is −0.15, with z along the axis of Vzz. These counts move charge from anions to cations, so they compare only between sites with like neighbours, and to about 0.03 electron. A positive imbalance makes Vzz more positive, but uneven p orbitals, which aren't counted, often outweigh it.", "The gradient at Pd1, Pd2, Pd3, Pd4 and Pd5 is what is left of large parts that cancel. In our repeats of gradients over 0.3 × 10²¹ V/m² that passed our other checks, our DFT code's and VASP's sizes differed by over a quarter at 3 of 36 sites of Pd and 12 of 55 of Pt.", "At Mn, Pd1, Pd2, Pd3, Pd4 and Pd5, a coarser mesh of k-points may change the gradient by up to a quarter, or by 0.04 × 10²¹ V/m² where it is small.", "The gradients are those of the magnetic state, whose order, uneven filling of the orbitals or slight distortion can give a site a gradient or an asymmetry that the structure's symmetry forbids. Where it makes a site's atoms differ, the largest is given. Vzz runs from −2.08 to −1.76 at V2. An NQR line leaves out the hyperfine field of that order, which would split it.", "The remaining notes are on the crystal's structure and ground state.", "In its magnetic order, a distortion shifts atoms by up to 0.02 Å, which is averaged out in the structure that is given."]}, "run_times": {"this_property": ["Our DFT code, r²SCAN single point with electric field gradients, 2 runs (32 atoms, spin-polarised): 1.8 min (256 k-points) and 2.6 min (128 k-points) on 16 vCPUs.", "Our DFT code, r²SCAN single point (32 atoms, 400 k-points, spin-polarised): 3.3 min on 16 vCPUs (AMD EPYC).", "Together these used 2.1 vCPU-hours."]}}